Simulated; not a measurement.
{"material": "monolayer ZrS₂ on RhTe₂", "family": "contacts to monolayer semiconductors", "design": {"channel": "ZrS2", "contact": "RhTe2", "face": null}, "system": "monolayer ZrS₂ on RhTe₂", "channel": "ZrS₂", "contact": "RhTe₂", "contact_structure": "1T", "contact_face": "(0001)", "method": "One unstrained sheet on a slab of the contact, relaxed in r²SCAN+rVV10 by our DFT code, with 0.1 eV of Gaussian smearing, from a structure that the learned potential PET-MAD had chosen and relaxed. The free sheet's HSE06 band edges, with spin–orbit shifts from r²SCAN in VASP, are placed by the electrostatic potential at the sheet's innermost atoms. The values are the cells' weighted mean.", "check_against_measurements": {"summary": "Against published spectra of 18 monolayers on clean conductors (such as those of Bruix et al.), hole barriers were 0.20 eV off (root mean square, and 0.64 at worst), and the change from one channel to another 0.13 eV off, while three monolayer transistors' electron barriers (Xing et al. and Liu et al.) were 0.16 to 0.63 eV under the calculated ones. The change from one contact to another is much less sure: in those spectra it was 0.23 eV off, no better than predicting no change (0.20), and in devices, mostly of thicker flakes that were calculated as one sheet, it was 0.34 eV off against 0.42, a gain that rests on one laboratory's series, with only 5 of 14 large calculated changes measured at half their size or more. One more measured contact gave no result, as its relaxation didn't settle. A later comparison, with one spectrum each of MoSSe, WSSe, PtTe₂, phosphorene, arsenene and PbI₂ (such as that of Sakano et al.), was worse: their hole barriers were 0.38 eV off (0.73 for phosphorene), and a change of channel 0.41 eV, against 0.73 for predicting none. Beyond those, only the dichalcogenides of Mo and W, PtSe₂, InSe and GaSe were compared. The other properties, the metallic compounds and most of the other contacts weren't.", "properties": {"electron barrier": {"bar": "missed, with an error of 0.23 eV in a change of contact in spectra, against 0.20 for predicting no change, though it met the bar in devices and, over all the spectra, for a change of channel", "least_change_taken_as_resolved": "0.45 eV"}, "hole barrier": {"bar": "missed, with an error of 0.23 eV in a change of contact in spectra, against 0.20 for predicting no change, though it met the bar in devices and, over all the spectra, for a change of channel", "least_change_taken_as_resolved": "0.45 eV"}}, "failed": {"a barrier's change between two contacts, against spectra": "an error in a change of 0.23 eV, against a bar of 0.40 and 0.20 for predicting no change, though it beat that against devices"}}, "limits": "This is an ideal, clean and static contact to an undoped sheet, unlike a metal that is evaporated straight onto one. The free sheet's edges are moved rigidly, which leaves out the contact's screening of the gap and the mixing of their states. Barriers read from transistors can be far lower. Only pure Fe, Co and Ni have spin, and no charge density wave is looked for, though a contact's free top layer can relax into one. The sheet can shift one thin slab's work function by up to about 0.3 eV.", "definitions": "The electron barrier is the sheet's conduction edge less the Fermi level, and the hole barrier the Fermi level less its valence edge. The spacing is between the two facing planes of atoms. The work of separation parts the two without letting either relax.", "free_sheet": {"structure": "1T", "lattice_A": [3.678, 3.678], "ionisation_energy_eV": 7.059, "electron_affinity_eV": 5.073}, "values": {"electron_barrier_eV": 0.316, "hole_barrier_eV": 1.67, "work_function_of_slab_underside_eV": 5.169, "vacuum_level_change_on_adding_sheet_eV": 0.186, "rigid_work_of_separation_J_per_m2": 0.282, "spacing_between_outer_planes_A": 3.28}, "cells": [{"contact_thickness": "2 layers", "contact_strains": [0.0424, -0.035], "area_A2": 187.46, "weight": 1, "values": {"electron_barrier_eV": 0.316, "hole_barrier_eV": 1.67, "work_function_of_slab_underside_eV": 5.169, "vacuum_level_change_on_adding_sheet_eV": 0.186, "rigid_work_of_separation_J_per_m2": 0.282, "spacing_between_outer_planes_A": 3.28}, "largest_force_eV_per_A": 0.036, "structure_from_learned_potential": {"cell_A": [[-3.678, 12.741, 0.0], [-14.712, 0.0, 0.0], [0.0, 0.0, 28.311]], "symbols": ["Zr", "S", "S", "Zr", "S", "S", "Zr", "S", "S", "Zr", "S", "S", "Zr", "S", "S", "Zr", "S", "S", "Zr", "S", "S", "Zr", "S", "S", "Zr", "S", "S", "Zr", "S", "S", "Zr", "S", "S", "Zr", "S", "S", "Zr", "S", "S", "Zr", "S", "S", "Zr", "S", "S", "Zr", "S", "S", "Te", "Te", "Te", "Te", "Te", "Te", "Te", "Te", "Te", "Te", "Te", "Te", "Te", "Te", "Rh", "Rh", "Rh", "Rh", "Rh", "Rh", "Rh", "Rh", "Rh", "Rh", "Rh", "Rh", "Rh", "Rh", "Te", "Te", "Te", "Te", "Te", "Te", "Te", "Te", "Te", "Te", "Te", "Te", "Te", "Te", "Te", "Te", "Te", "Te", "Te", "Te", "Te", "Te", "Te", "Te", "Te", "Te", "Te", "Te", "Rh", "Rh", "Rh", "Rh", "Rh", "Rh", "Rh", "Rh", "Rh", "Rh", "Rh", "Rh", "Rh", "Rh", "Te", "Te", "Te", "Te", "Te", "Te", "Te", "Te", "Te", "Te", "Te", "Te", "Te", "Te"], "positions_A": [[-23.015, 8.538, 19.789], [-23.021, 10.661, 21.224], [-21.176, 9.61, 18.329], [-24.859, 11.725, 19.796], [-24.869, 13.839, 21.244], [-23.022, 12.81, 18.356], [-26.701, 14.905, 19.812], [-26.686, 17.027, 21.253], [-24.853, 15.979, 18.363], [-28.535, 18.087, 19.845], [-28.512, 20.227, 21.251], [-26.702, 19.135, 18.354], [-19.337, 8.543, 19.792], [-19.347, 10.661, 21.233], [-17.477, 9.607, 18.354], [-21.183, 11.729, 19.808], [-21.2, 13.836, 21.269], [-19.348, 12.816, 18.379], [-23.028, 14.915, 19.838], [-23.038, 17.041, 21.27], [-21.17, 15.99, 18.416], [-24.86, 18.098, 19.816], [-24.854, 20.234, 21.226], [-22.992, 19.152, 18.366], [-15.655, 8.54, 19.841], [-15.657, 10.674, 21.249], [-13.81, 9.582, 18.369], [-17.501, 11.722, 19.82], [-17.5, 13.83, 21.279], [-15.672, 12.794, 18.364], [-19.347, 14.91, 19.88], [-19.35, 17.038, 21.311], [-17.516, 15.976, 18.433], [-21.181, 18.102, 19.872], [-21.191, 20.248, 21.262], [-19.322, 19.145, 18.422], [-11.976, 8.535, 19.839], [-11.977, 10.675, 21.24], [-10.152, 9.587, 18.348], [-13.821, 11.719, 19.804], [-13.811, 13.833, 21.252], [-11.988, 12.789, 18.339], [-15.663, 14.899, 19.855], [-15.644, 17.023, 21.294], [-13.843, 15.964, 18.38], [-17.498, 18.092, 19.897], [-17.492, 20.241, 21.286], [-15.672, 19.131, 18.41], [0.293, -0.121, 15.243], [-2.656, 2.55, 15.205], [-6.594, 1.65, 15.24], [-10.498, 0.814, 15.245], [-1.627, 6.253, 15.193], [-5.563, 5.3, 15.238], [-9.471, 4.452, 15.236], [-13.402, 3.544, 15.196], [-4.476, 8.977, 15.262], [-8.428, 8.113, 15.263], [-12.387, 7.235, 15.209], [-7.348, 11.688, 15.261], [-11.322, 10.839, 15.24], [-15.262, 9.939, 15.225], [-0.412, 2.026, 13.88], [-3.348, 4.722, 13.879], [-7.278, 3.808, 13.867], [-11.18, 2.962, 13.86], [-2.272, 8.442, 13.866], [-6.214, 7.495, 13.912], [-10.151, 6.631, 13.893], [-14.096, 5.717, 13.869], [-5.128, 11.146, 13.896], [-9.104, 10.267, 13.872], [-13.053, 9.399, 13.836], [-4.395, 1.064, 13.858], [-8.328, 0.223, 13.817], [-15.898, 12.101, 13.84], [-2.145, 0.551, 12.503], [-5.063, 3.248, 12.497], [-9.001, 2.383, 12.453], [-12.918, 1.507, 12.473], [-3.996, 6.919, 12.535], [-7.935, 6.011, 12.538], [-11.865, 5.142, 12.51], [-15.815, 4.202, 12.514], [-6.867, 9.664, 12.535], [-10.819, 8.783, 12.501], [-14.76, 7.878, 12.491], [-9.795, 12.386, 12.447], [-13.723, 11.521, 12.424], [-17.633, 10.602, 12.496], [0.0, 0.0, 9.772], [-2.89, 2.73, 9.772], [-6.831, 1.82, 9.772], [-10.772, 0.91, 9.772], [-1.839, 6.371, 9.772], [-5.78, 5.461, 9.772], [-9.721, 4.55, 9.772], [-13.662, 3.64, 9.772], [-4.729, 9.101, 9.772], [-8.67, 8.191, 9.772], [-12.611, 7.281, 9.772], [-7.619, 11.831, 9.772], [-11.56, 10.921, 9.772], [-15.501, 10.011, 9.772], [-0.613, 2.124, 8.406], [-3.503, 4.854, 8.406], [-7.444, 3.944, 8.406], [-11.385, 3.034, 8.406], [-2.452, 8.494, 8.406], [-6.393, 7.584, 8.406], [-10.334, 6.674, 8.406], [-14.275, 5.764, 8.406], [-5.342, 11.225, 8.406], [-9.283, 10.314, 8.406], [-13.224, 9.404, 8.406], [-4.554, 1.214, 8.406], [-8.495, 0.303, 8.406], [-16.114, 12.135, 8.406], [-2.277, 0.607, 7.0], [-5.167, 3.337, 7.0], [-9.108, 2.427, 7.0], [-13.049, 1.517, 7.0], [-4.116, 6.977, 7.0], [-8.057, 6.067, 7.0], [-11.998, 5.157, 7.0], [-15.938, 4.247, 7.0], [-7.006, 9.708, 7.0], [-10.947, 8.798, 7.0], [-14.888, 7.888, 7.0], [-9.896, 12.438, 7.0], [-13.837, 11.528, 7.0], [-17.778, 10.618, 7.0]]}, "structure_after_dft": {"cell_A": [[-3.678, 12.741, 0.0], [-14.712, 0.0, 0.0], [0.0, 0.0, 28.311]], "symbols": ["Zr", "S", "S", "Zr", "S", "S", "Zr", "S", "S", "Zr", "S", "S", "Zr", "S", "S", "Zr", "S", "S", "Zr", "S", "S", "Zr", "S", "S", "Zr", "S", "S", "Zr", "S", "S", "Zr", "S", "S", "Zr", "S", "S", "Zr", "S", "S", "Zr", "S", "S", "Zr", "S", "S", "Zr", "S", "S", "Te", "Te", "Te", "Te", "Te", "Te", "Te", "Te", "Te", "Te", "Te", "Te", "Te", "Te", "Rh", "Rh", "Rh", "Rh", "Rh", "Rh", "Rh", "Rh", "Rh", "Rh", "Rh", "Rh", "Rh", "Rh", "Te", "Te", "Te", "Te", "Te", "Te", "Te", "Te", "Te", "Te", "Te", "Te", "Te", "Te", "Te", "Te", "Te", "Te", "Te", "Te", "Te", "Te", "Te", "Te", "Te", "Te", "Te", "Te", "Rh", "Rh", "Rh", "Rh", "Rh", "Rh", "Rh", "Rh", "Rh", "Rh", "Rh", "Rh", "Rh", "Rh", "Te", "Te", "Te", "Te", "Te", "Te", "Te", "Te", "Te", "Te", "Te", "Te", "Te", "Te"], "positions_A": [[-23.016, 8.538, 19.83], [-23.025, 10.658, 21.274], [-21.175, 9.61, 18.387], [-24.86, 11.728, 19.838], [-24.87, 13.839, 21.296], [-23.021, 12.811, 18.407], [-26.702, 14.908, 19.854], [-26.69, 17.025, 21.301], [-24.852, 15.974, 18.413], [-28.536, 18.085, 19.876], [-28.514, 20.223, 21.294], [-26.7, 19.136, 18.403], [-19.334, 8.542, 19.843], [-19.349, 10.658, 21.289], [-17.48, 9.606, 18.411], [-21.184, 11.731, 19.854], [-21.2, 13.833, 21.324], [-19.345, 12.811, 18.432], [-23.024, 14.919, 19.883], [-23.038, 17.041, 21.324], [-21.17, 15.985, 18.464], [-24.856, 18.096, 19.862], [-24.859, 20.23, 21.278], [-22.994, 19.15, 18.423], [-15.651, 8.539, 19.885], [-15.654, 10.672, 21.304], [-13.815, 9.589, 18.416], [-17.503, 11.724, 19.869], [-17.499, 13.826, 21.333], [-15.672, 12.793, 18.415], [-19.348, 14.913, 19.918], [-19.345, 17.036, 21.361], [-17.512, 15.974, 18.475], [-21.173, 18.101, 19.914], [-21.188, 20.246, 21.318], [-19.327, 19.148, 18.469], [-11.977, 8.534, 19.874], [-11.975, 10.673, 21.289], [-10.153, 9.594, 18.394], [-13.822, 11.722, 19.849], [-13.811, 13.832, 21.304], [-11.989, 12.791, 18.388], [-15.669, 14.902, 19.896], [-15.641, 17.022, 21.34], [-13.841, 15.961, 18.425], [-17.498, 18.09, 19.927], [-17.486, 20.239, 21.334], [-15.674, 19.136, 18.449], [0.287, -0.139, 15.149], [-2.654, 2.549, 15.11], [-6.585, 1.643, 15.152], [-10.496, 0.786, 15.16], [-1.612, 6.233, 15.113], [-5.55, 5.294, 15.144], [-9.465, 4.421, 15.141], [-13.403, 3.511, 15.11], [-4.471, 8.954, 15.17], [-8.42, 8.084, 15.159], [-12.374, 7.198, 15.12], [-7.337, 11.675, 15.174], [-11.31, 10.819, 15.159], [-15.256, 9.91, 15.141], [-0.422, 2.006, 13.799], [-3.338, 4.724, 13.802], [-7.267, 3.802, 13.793], [-11.187, 2.931, 13.789], [-2.27, 8.417, 13.801], [-6.21, 7.483, 13.823], [-10.146, 6.597, 13.815], [-14.092, 5.684, 13.804], [-5.133, 11.117, 13.819], [-9.094, 10.251, 13.808], [-13.043, 9.368, 13.784], [-4.39, 1.048, 13.79], [-8.323, 0.204, 13.761], [-15.906, 12.071, 13.779], [-2.152, 0.526, 12.427], [-5.053, 3.236, 12.429], [-9.002, 2.362, 12.394], [-12.929, 1.474, 12.404], [-3.997, 6.909, 12.444], [-7.937, 5.992, 12.45], [-11.871, 5.109, 12.436], [-15.817, 4.185, 12.436], [-6.877, 9.648, 12.446], [-10.818, 8.762, 12.437], [-14.758, 7.852, 12.428], [-9.8, 12.372, 12.382], [-13.724, 11.493, 12.371], [-17.637, 10.573, 12.42], [0.0, 0.0, 9.785], [-2.89, 2.73, 9.785], [-6.831, 1.82, 9.785], [-10.772, 0.91, 9.785], [-1.839, 6.371, 9.785], [-5.78, 5.461, 9.785], [-9.721, 4.55, 9.785], [-13.662, 3.64, 9.785], [-4.729, 9.101, 9.785], [-8.67, 8.191, 9.785], [-12.611, 7.281, 9.785], [-7.619, 11.831, 9.785], [-11.56, 10.921, 9.785], [-15.501, 10.011, 9.785], [-0.613, 2.124, 8.424], [-3.503, 4.854, 8.424], [-7.444, 3.944, 8.424], [-11.385, 3.034, 8.424], [-2.452, 8.494, 8.424], [-6.393, 7.584, 8.424], [-10.334, 6.674, 8.424], [-14.275, 5.764, 8.424], [-5.342, 11.225, 8.424], [-9.283, 10.314, 8.424], [-13.224, 9.404, 8.424], [-4.554, 1.214, 8.424], [-8.495, 0.303, 8.424], [-16.114, 12.135, 8.424], [-2.277, 0.607, 7.029], [-5.167, 3.337, 7.029], [-9.108, 2.427, 7.029], [-13.049, 1.517, 7.029], [-4.116, 6.977, 7.029], [-8.057, 6.067, 7.029], [-11.998, 5.157, 7.029], [-15.938, 4.247, 7.029], [-7.006, 9.708, 7.029], [-10.947, 8.798, 7.029], [-14.888, 7.888, 7.029], [-9.896, 12.438, 7.029], [-13.837, 11.528, 7.029], [-17.778, 10.618, 7.029]]}}], "notes_on_the_results": {"notes": ["the contact's top layer has distorted, by up to 0.07 Å, as in a charge density wave that fits this cell or by the sheet's pull, while the slab's bottom was held flat, so the barriers and the step in the vacuum level include any change that this makes in the contact"]}, "run_times": ["starting structure from the learned potential PET-MAD (132 atoms): 40 s on 16 vCPUs (AMD EPYC).", "r²SCAN+rVV10 relaxation in our DFT code (132 atoms): 947 s on 60 vCPUs (Intel Xeon).", "r²SCAN+rVV10 single point in our DFT code (132 atoms): 237 s on 60 vCPUs (Intel Xeon).", "r²SCAN+rVV10 single points on the whole and its two parts in our DFT code (132 atoms): 552 s on 60 vCPUs (Intel Xeon)."]}